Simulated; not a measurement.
{"formula": "GdSiBO5", "space_group": "P3_1", "property": "band gap", "method": {"name": "HSE06, without phonons or spin–orbit coupling", "program": "dft", "known_error": "In our tests on 19 crystals other than halides to which it gave over 6 eV, HSE06 missed the measured gap, mostly an edge of absorption, by 0.65 eV on average, and was usually too narrow."}, "notes": ["The least direct gap is taken within one spin.", "HSE06 with spin–orbit coupling isn't set up here for magnets.", "The remaining notes are on the crystal's structure and ground state.", "r²SCAN can choose the wrong magnetic order, or give one to a crystal that really has none."], "caution": "The crystal's structure or ground state is in some doubt; see the notes after the results.", "values": {"band_gap_eV": 7.1, "gap_type": "between opposite spins", "valence_top_at": "K", "conduction_bottom_at": "Γ", "least_direct_gap_eV": 7.16, "least_direct_gap_at": "Γ", "band_gap_with_spin_orbit_eV": null}, "structure": {"cell": {"a": 6.729, "c": 6.564}, "sites": [["Gd", "3a", 0.0008, 0.4196, 0], ["Si", "3a", 0.0014, 0.4234, 0.4976], ["B", "3a", 0.1177, 0.1003, 0.3653], ["O", "3a", 0.0725, 0.015, 0.5708], ["O", "3a", 0.141, 0.3348, 0.3488], ["O", "3a", 0.1493, 0.6102, 0.668], ["O", "3a", 0.3561, 0.1588, 0.3082], ["O", "3a", 0.5214, 0.3842, 0.6645]], "relaxed_in": "r²SCAN", "starting_structure": "a calculated one from the Open Quantum Materials Database"}, "ground_state": {"method": "r²SCAN", "program": "dft", "energy_above_hull_meV_per_atom": 1, "band_gap_eV": 4.31, "magnetic_order": "ferromagnetic", "kind_of_order_is_decided_in_this_method": false}, "notes_on_the_results": {"notes": ["The valence top is in the majority spin, and the conduction bottom in the other.", "The remaining notes are on the crystal's structure and ground state.", "Learned potentials relaxed some other structures of this formula and put them higher, and DFT didn't calculate them, so one may still be lower.", "The magnetic order is undecided, since the lowest states are too close to rank with confidence."]}, "run_times": {"this_property": ["HSE06 single point with band energies (24 atoms, 3×3×3 k-mesh, bands at 3 k-points, spin-polarised): 34 s on 16 vCPUs (AMD EPYC)."]}}